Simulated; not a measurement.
{"formula": "Eu2W3O12", "space_group": "C2/c", "property": "relaxed structure and ground state", "method": {"name": "PBE+D3", "program": "dft", "in_general": "The crystal is relaxed with density functional theory in a plane-wave PAW code, using PBE+D3, with spin. That is PBE, a GGA functional, with the D3(BJ) correction for dispersion forces. DFT starts from a learned potential's guess (PET-MAD or PET-OMat) where that lies near the starting structure, and from the starting structure too where the guess goes far. A few collinear magnetic orders are tried wherever a moment survives, and the relaxation keeps the starting symmetry unless such an order lowers it. All this is at 0 K, for perfectly ordered crystals, without zero-point energy, spin–orbit coupling or a Hubbard U.", "caveats": ["The ground state's runs didn't search the filling of the open d or f shell, so a state of lower energy, perhaps with a gap, may have been missed."]}, "caution": "Some of these results are doubtful; see the notes after them.", "values": {"volume_Å3_per_atom": 14.31, "density_g_per_cm3": 7.15, "formation_energy_eV_per_atom": -2.46, "band_gap_eV": 0.0, "magnetic_order": "ferromagnetic", "net_spin_moment_μB_per_formula_unit": 12.0, "largest_atomic_spin_moment_μB": 5.99}, "structure": {"cell": {"a": 7.72, "b": 11.564, "c": 11.581, "beta": 109.71}, "sites": [["Eu", "8f", 0.1647, 0.1234, 0.094], ["W", "4e", 0, 0.8696, 0.25], ["W", "8f", 0.1451, 0.3931, 0.5515], ["O", "8f", 0.053, 0.2839, 0.4421], ["O", "8f", 0.0581, 0.4637, 0.9219], ["O", "8f", 0.1247, 0.2103, 0.8884], ["O", "8f", 0.1373, 0.0469, 0.4591], ["O", "8f", 0.1683, 0.0417, 0.7211], ["O", "8f", 0.2287, 0.3209, 0.6968]], "relaxed_in": "PBE+D3", "starting_structure": "a measured one from the Crystallography Open Database", "before_relaxation": {"space_group": "C2/c", "cell": {"a": 7.676, "b": 11.463, "c": 11.396, "beta": 109.63}, "sites": [["Eu", "8f", 0.1662, 0.1232, 0.0934], ["W", "4e", 0, 0.8682, 0.25], ["W", "8f", 0.1452, 0.3935, 0.5507], ["O", "8f", 0.052, 0.286, 0.442], ["O", "8f", 0.053, 0.459, 0.923], ["O", "8f", 0.132, 0.208, 0.888], ["O", "8f", 0.141, 0.05, 0.462], ["O", "8f", 0.161, 0.045, 0.721], ["O", "8f", 0.222, 0.32, 0.695]]}}, "measured": ["Measured at an unlisted temperature: a = 7.676 Å, b = 11.463 Å, c = 11.396 Å and β = 109.63° (Templeton and Zalkin, Acta Crystallographica 16, 762, 1963; COD 2310499). The relaxed volume is 3.0% larger. In the measured cell, the relaxed fractional coordinates put every atom within 0.07 Å of its measured place."], "notes_on_the_results": {"notes": ["Relaxed Eu₂W₃O₁₂: space group C2/c, 34 atoms in the primitive cell, 14.31 Å³ per atom, 7.15 g/cm³", "Neighbours: Eu has 8 O at 2.37 to 2.51 Å [distorted EuO₈ triangular dodecahedron]. W1 has 4 O (2 at 1.77 and 2 at 1.82 Å) [WO₄ tetrahedron, angles 105 to 119°]. W2 has 5 O (4 at 1.76 to 1.88 and 1 at 2.18 Å). O1, O5 and O6 have 1 W at 1.76 to 1.79 Å and 1 Eu at 2.37 to 2.44 Å. O2 has 2 W at 1.88 and 2.18 Å (107° apart) and 1 Eu at 2.43 Å. O3 and O4 have 1 W at 1.82 to 1.86 Å and 2 Eu at 2.37 to 2.51 Å. The shortest W–W distance is 3.28 Å, Eu–W 3.71 Å and Eu–Eu 3.95 Å.", "Formation energy: −2.460 eV per atom, from bcc Eu (space group Im-3m, antiferromagnetic in PBE+D3), bcc W (space group Im-3m) and O₂ molecules.", "D3's coefficients for W aren't steady in this crystal. As its lengths go from 85% to 102%, their change moves D3's energy by 11.6 meV per atom, by the program s-dftd3. In our tests of HSE06+D3, crystals in which it moved by over 8 meV per atom typically came out 2% larger in volume than in r²SCAN+rVV10, and others 3% smaller. So this cell and its energy may be false.", "A moment of about 6 μB marks Eu as trivalent, or nearly so. The real trivalent ion has no moment in its ground state, since its orbital moment, which is left out here, cancels its spin. PBE+D3 also puts its one empty majority-spin 4f level at or just above the Fermi level, which closes any real gap or makes it far too narrow.", "Magnetism: undecided, since the lowest states are too close to rank with confidence. One has opposed spins and no net moment, and the results here are for another, which is ferromagnetic, with a net moment of 12.00 μB per formula unit (μ₀M = 0.575 T). The moments within atomic spheres, whose radii are about 0.4 of each atom's shortest bond and so grow with it, are Eu 5.99, O4 −0.05, O6 −0.03 μB.", "This is the lowest state found from 14 collinear starts. On the structure relaxed from parallel spins, rougher runs with fewer k-points give the states these energies in meV per Eu, by the share of Eu–Eu pairs that are opposed: parallel, 0; none at 3.95 Å, all at 4.12 Å and none at 5.07 Å, +3.7; none at 3.95 Å, none at 4.12 Å and all at 5.07 Å, +4.9; none at 3.95 Å, all at 4.12 Å and all at 5.07 Å, +5.1; all at 3.95 Å, none at 4.12 Å and none at 5.07 Å, +5.1. With the full k-points, and relaxed only where that promised a gain, the best other state lies 3.7 meV per Eu higher. The list leaves out further states, from +5.8 up.", "Band gap (PBE+D3): none, or under 0.05 eV. Its Fermi level lies about 0.2 eV below a gap of about 3.2 eV, with 4 holes between them for every 34 atoms. The density of states at the Fermi level, averaged over about 0.1 eV, is 0.79 per eV per atom. Its spin polarisation is 100%, in favour of the majority spin. It is a half-metal: the minority spin has a gap of 3.78 eV, with the Fermi level 0.41 eV above the gap's lower edge. But PBE puts europium's filled 4f states too high, which often closes a gap, and makes what is said of the two spins unreliable. The electrons here nearly fill whole bands, so the real crystal may well be a semiconductor."], "on_the_method": {"caveats": ["A moment of about 6 μB marks Eu as trivalent, or nearly so. The real trivalent ion has no moment in its ground state, since its orbital moment, which is left out here, cancels its spin. PBE+D3 also puts its one empty majority-spin 4f level at or just above the Fermi level, which closes any real gap or makes it far too narrow.", "The density of states at the Fermi level, averaged over about 0.1 eV, is 0.79 per eV per atom. Its spin polarisation is 100%, in favour of the majority spin. It is a half-metal: the minority spin has a gap of 3.78 eV, with the Fermi level 0.41 eV above the gap's lower edge. But PBE puts europium's filled 4f states too high, which often closes a gap, and makes what is said of the two spins unreliable.", "D3's coefficients for W aren't steady in this crystal. As its lengths go from 85% to 102%, their change moves D3's energy by 11.6 meV per atom, by the program s-dftd3. In our tests of HSE06+D3, crystals in which it moved by over 8 meV per atom typically came out 2% larger in volume than in r²SCAN+rVV10, and others 3% smaller. So this cell and its energy may be false.", "D3's coefficients change steeply with this crystal's size, which may have given it a false cell, energy, modulus or magnetic order."]}}, "run_times": {"this_calculation": ["The learned potential PET-OMat, first guess at the structure, which DFT may not use (34 atoms): 14 s on 4 vCPUs (Intel Xeon).", "PBE+D3 single point (34 atoms, 18 k-points, spin-polarised): 2.1 min on 4 vCPUs (Intel Xeon).", "PBE+D3 single point, 18 runs (spin-polarised): from 18 s (34 atoms, 48 k-points, light settings) to 15 min (68 atoms, 120 k-points) on 16 vCPUs, summing to 34 min.", "PBE+D3 relaxation (34 atoms, 96 k-points, spin-polarised, 20 steps): 9.7 min on 16 vCPUs (AMD EPYC).", "PBE+D3 single point with band energies, 2 runs (34 atoms, 240 k-points, spin-polarised): 2.2 min (bands at 34 k-points) and 3.5 min (bands at 148 k-points) on 16 vCPUs (AMD EPYC).", "s-dftd3, D3 dispersion energies at several volumes (34 atoms): 1 s on 4 vCPUs (AMD EPYC).", "Together these used 13 vCPU-hours."]}}